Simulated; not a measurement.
{"formula": "Ga2SbAs", "space_group": "I-42d", "property": "piezoelectric response", "method": {"name": "r²SCAN+rVV10, from the Berry phases and stresses of strained cells, the Born charges and the vibrations at Γ, at 0 K, with the response to a field in r²SCAN", "program": "dft", "known_error": "In our tests of r²SCAN on three crystals like wurtzite, d₃₃ was 2 to 20% from the measured one, and a soft crystal's coefficients, or those whose electrons' and atoms' parts largely cancel, can be much further off."}, "notes": ["The coefficients are the independent ones of one domain, in Voigt's notation, with x along a and y in the plane of a and b. e is for a held strain, and d for a free crystal.", "The values leave out spin–orbit coupling.", "The remaining notes are on the crystal's structure and ground state.", "Without spin–orbit coupling, a narrow gap in r²SCAN+rVV10 of a compound of Sb, Te, Hg or Tl can be too wide as well as too narrow.", "With spin–orbit coupling a gap in r²SCAN+rVV10 is usually too narrow, so it needn't be nearer the real one than the gap without."], "caution": "Some of these results are doubtful; see the notes after them.", "structure": {"cell": {"a": 5.88, "c": 11.717}, "sites": [["Ga", "8d", 0.2749, 0.25, 0.125], ["Sb", "4a", 0, 0, 0], ["As", "4b", 0, 0, 0.5]], "relaxed_in": "r²SCAN+rVV10", "starting_structure": "a calculated one from the Alexandria database"}, "values": {"largest_longitudinal_e_C_per_m2": 0.27, "largest_longitudinal_d_pC_per_N": 2.6, "largest_shear_d_pC_per_N": 4.5, "size_of_hydrostatic_d_pC_per_N": 0.0, "largest_longitudinal_g_mV_m_per_N": 19.2, "largest_thickness_coupling_k2_percent": 0.4, "largest_shear_thickness_coupling_k2_percent": 0.8, "largest_clamped_film_e31f_C_per_m2": 0.23, "largest_harvesting_figure_GPa": 0.4, "e_C_per_m2": {"e14": 0.23, "e36": 0.23}, "d_pC_per_N": {"d14": 4.5, "d36": 4.5}, "elastic_constants_GPa": {"C11": 103, "C12": 45.4, "C13": 45.8, "C33": 102, "C44": 51.8, "C66": 51.3}}, "ground_state": {"method": "r²SCAN+rVV10", "program": "dft", "energy_above_hull_meV_per_atom": 17, "magnetic_order": "none"}, "notes_on_the_results": {"notes": ["The longitudinal e is largest in size along (x, y, z) = (0.58, 0.58, 0.58), at +0.27 C/m². Of that, +0.84 comes from the electrons with the atoms held, and −0.57 from the atoms' shifts.", "A plate's most nearly longitudinal thickness vibration has a coupling k² of up to 0.4%, with the plate's normal along (x, y, z) = (0.58, 0.58, 0.58). Along it, the static permittivity with the cell held is 15.1, and the stiffness against stretching is 133 GPa. A shear thickness vibration's k² is up to 0.8%, with the normal along the lattice's [110]. Its motion is along (x, y, z) = (0.00, 0.00, 1.00), with an e of 0.23 C/m² in size and a stiffness at zero field of 51.8 GPa. The static permittivity along that normal is 15.0.", "In a film that its substrate holds in the plane, the transverse coefficient e₃₁,f, which is the charge on its faces for a stretch in the plane, is up to 0.23 C/m² in size, with the film's normal along c. With that normal, e₃₁,f is −0.23 C/m² for a stretch along (x, y, z) = (0.71, −0.71, 0.00), against +0.23 for one across that. Of the −0.23, −0.71 comes from the electrons with the atoms held, and +0.48 from the atoms' shifts, to which the vibration at 257 cm⁻¹ (50% As and 49% Ga, by kinetic energy) gives +0.38. The harvesting figure e₃₁,f²/ε is up to 0.4 GPa, with the normal along a, where the film's relative permittivity is 15.0.", "In size, the largest longitudinal d is 2.6 pC/N, along (x, y, z) = (0.58, 0.58, 0.58). The largest voltage coefficient g of a plate with electrodes on its faces, which is d over the free crystal's permittivity, both along its normal, is 19.2 mV m/N, along (x, y, z) = (0.58, 0.58, 0.58). The largest shear coefficient of any cut is 4.5 pC/N in size, with the field along c, and the shear in the plane normal to the field. The crystal isn't polar, so an equal pressure on all sides gives no polarisation.", "The electrons' and the atoms' parts largely cancel, so e and the figures that follow from it are rough."]}, "run_times": {"this_property": ["r²SCAN+rVV10 finite-difference Γ-point phonons with their ground state (8 atoms, 200 k-points): 6 s on one H100 GPU.", "r²SCAN DFPT permittivity and Born charges with their ground state (8 atoms, 200 k-points, further k-points of its own for the field's response): 61 s on 16 vCPUs (AMD EPYC).", "r²SCAN+rVV10 single point with Berry-phase polarisation, 5 runs (8 atoms, 8×8×8 k-mesh): 70 s to 2.4 min each on 4 vCPUs, summing to 8.8 min.", "Together these used 51 vCPU-minutes and 6 s of an H100."]}}